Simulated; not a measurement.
{"series": "Core levels after adsorption of the hydrides of Si, P, S and Cl on bare β-Si₃N₄(0001)", "what_changes": "the element", "about": "These values are gathered from the members' own records, and the series may have further members that aren't given here. A pair of members is compared in the methods that have both. The methods disagree on it if two put it in opposite orders, each by more than any stated margin, and it's otherwise too close to tell if one is within that margin. Signs are counted likewise. A percentage is null where the mean size is within the margin. Agreement between methods doesn't show that they're right.", "quantities": [{"quantity": "shift of the named atom's line from the free molecule's, in eV", "methods_and_checks": ["Plane-wave PAW DFT in VASP 6.6.1, as the difference of total energies with and without a core hole, corrected on a surface for the hole's periodic images. Each functional takes the same structure, which r²SCAN+rVV10 in our DFT code relaxed, mostly from a learned potential's proposal. Each element's binding energies are tied to one measured line, so the functionals' agreement on their size shows little, and it's their changes between members that test them. The runs have a frozen core, and on our test molecules r²SCAN's 2p shifts of Al, Si, P and S were on average 6 to 7% larger than all-electron PySCF's, by up to 0.6 eV, and some metals' were off by as large a share or more. A small shift whose initial- and final-state parts nearly cancel can be off by a larger one. A member with unlike atoms of an element gives the sort that its note names. Unless the quantity names an element, that atom can be of another element from one member to the next, as the one that binds comes first. Outside metals each face has its own zero, its vacuum level, so a change of binding energy between faces includes that of their potentials, and spectra wouldn't show it as it stands. Members can differ in their site and coverage, and their own records have the known errors."], "members": [{"member": "SiH4", "note": "2p3/2 of Si in SiH4, bonded to 4 H; counted from free SiH4's Si bonded to 4 H; its sort is unchecked against measurements", "r²SCAN": -0.37, "HSE06": -0.21, "PBEsol": -0.5}, {"member": "PH3", "note": "2p3/2 of P in PH3, bonded to 3 H, and to Si of the surface; counted from free PH3's P bonded to 3 H; its sort is unchecked against measurements", "r²SCAN": 0.54, "HSE06": 0.6, "PBEsol": 0.4}, {"member": "H2S", "note": "2p3/2 of S in H2S, bonded to 2 H, and to Si of the surface; counted from free H2S's S bonded to 2 H; its sort is unchecked against measurements", "r²SCAN": 0.73, "HSE06": 0.8, "PBEsol": 0.6}, {"member": "HCl", "note": "2p3/2 of Cl in HCl, bonded to H, and to Si of the surface; counted from free HCl's Cl bonded to H; its sort is unchecked against measurements", "r²SCAN": 0.35, "HSE06": 0.39, "PBEsol": 0.21}], "agreement": {"margin": 0.1, "all methods": {"on_each_member's_sign": {"agree": 4, "disagree": 0}, "on_each_pair's_order": {"agree": 6, "disagree": 0}}, "HSE06 against r²SCAN": {"on_each_member's_sign": {"agree": 4, "disagree": 0}, "on_each_pair's_order": {"agree": 6, "disagree": 0}, "mean_difference": 0.0825, "mean_absolute_difference_as_percent_of_the_mean_size": 16.6, "mean_absolute_difference_in_changes_between_members_as_percent_of_their_mean_size": 10.6}, "PBEsol against r²SCAN": {"on_each_member's_sign": {"agree": 4, "disagree": 0}, "on_each_pair's_order": {"agree": 6, "disagree": 0}, "mean_difference": -0.135, "mean_absolute_difference_as_percent_of_the_mean_size": 27.1, "mean_absolute_difference_in_changes_between_members_as_percent_of_their_mean_size": 1.1}}}, {"quantity": "shift from the substrate's own line, of a surface atom that the species has changed, in eV", "methods_and_checks": ["Plane-wave PAW DFT in VASP 6.6.1, as the difference of total energies with and without a core hole, corrected on a surface for the hole's periodic images. Each functional takes the same structure, which r²SCAN+rVV10 in our DFT code relaxed, mostly from a learned potential's proposal. Each element's binding energies are tied to one measured line, so the functionals' agreement on their size shows little, and it's their changes between members that test them. The runs have a frozen core, and on our test molecules r²SCAN's 2p shifts of Al, Si, P and S were on average 6 to 7% larger than all-electron PySCF's, by up to 0.6 eV, and some metals' were off by as large a share or more. A small shift whose initial- and final-state parts nearly cancel can be off by a larger one. A member with unlike atoms of an element gives the sort that its note names. Unless the quantity names an element, that atom can be of another element from one member to the next, as the one that binds comes first. Outside metals each face has its own zero, its vacuum level, so a change of binding energy between faces includes that of their potentials, and spectra wouldn't show it as it stands. Members can differ in their site and coverage, and their own records have the known errors."], "members": [{"member": "SiH4", "note": "2p3/2 of surface Si bonded to 3 N and H; its sort is unchecked against measurements", "r²SCAN": 0.11, "HSE06": 0.19, "PBEsol": 0.09}, {"member": "PH3", "note": "2p3/2 of surface Si bonded to 3 N, and to P of the species; its sort is unchecked against measurements", "r²SCAN": -0.07, "HSE06": -0.01, "PBEsol": -0.04}, {"member": "H2S", "note": "2p3/2 of surface Si bonded to 3 N, and to S of the species; its sort is unchecked against measurements", "r²SCAN": 0.2, "HSE06": 0.26, "PBEsol": 0.21}, {"member": "HCl", "note": "2p3/2 of surface Si bonded to 3 N, and to Cl of the species; its sort is unchecked against measurements", "r²SCAN": 0.51, "HSE06": 0.6, "PBEsol": 0.49}], "agreement": {"margin": 0.1, "all methods": {"on_each_member's_sign": {"agree": 2, "disagree": 0, "too_close_to_tell": 2}, "on_each_pair's_order": {"agree": 5, "disagree": 0, "too_close_to_tell": 1}}, "HSE06 against r²SCAN": {"on_each_member's_sign": {"agree": 3, "disagree": 0, "too_close_to_tell": 1}, "on_each_pair's_order": {"agree": 5, "disagree": 0, "too_close_to_tell": 1}, "mean_difference": 0.0725, "mean_absolute_difference_as_percent_of_the_mean_size": 32.6, "mean_absolute_difference_in_changes_between_members_as_percent_of_their_mean_size": 6.0}, "PBEsol against r²SCAN": {"on_each_member's_sign": {"agree": 2, "disagree": 0, "too_close_to_tell": 2}, "on_each_pair's_order": {"agree": 5, "disagree": 0, "too_close_to_tell": 1}, "mean_difference": 0.0, "mean_absolute_difference_as_percent_of_the_mean_size": 9.0, "mean_absolute_difference_in_changes_between_members_as_percent_of_their_mean_size": 9.8}}}]}